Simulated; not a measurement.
{"formula": "Mn3Ta2O8", "space_group": "I4_1/a", "property": "the band gap in LAK, TASK, mTASK or HLE17, semilocal stand-ins for a hybrid", "method": {"name": "a meta-GGA made for gaps, starting from the crystal as relaxed in r²SCAN+U (U = 1.7 eV on Mn)", "program": "VASP 6.6.1", "settings": {"functional": "mTASK"}, "run_in": "mTASK", "in_general": "Each meta-GGA is self-consistent on the ground state's structure and magnetic order, without spin–orbit coupling. Against measured gaps, our mean signed errors for s–p semiconductors and for insulators over 4.5 eV were: TASK +0.1 and −0.5 eV, mTASK +0.4 and +0.5, LAK −0.2 and −2.4, HLE17 −0.3 and −1.7, and r²SCAN −0.6 and −2.5. All were low for oxides with empty d shells, and TASK averaged −0.7 in oxides and fluorides. VASP gives the levels, and our own scripts find the band edges. Any check in GPAW calls Libxc through a wrapper of our own for LAK and HLE17, and makes some of its PAW files afresh."}, "structure": {"origin_choice": 2, "cell": {"a": 11.274, "c": 9.83}, "sites": [["Mn", "4a", 0, 0.25, 0.125], ["Mn", "4b", 0, 0.25, 0.625], ["Mn", "16f", 0.1156, 0.0443, 0.4065], ["Ta", "16f", 0.0762, 0.0549, 0.8705], ["O", "16f", 0.0374, 0.3968, 0.0194], ["O", "16f", 0.0504, 0.3785, 0.466], ["O", "16f", 0.062, 0.4472, 0.7534], ["O", "16f", 0.1777, 0.4609, 0.2454]], "relaxed_in": "r²SCAN+U (U = 1.7 eV on Mn)", "starting_structure": "a measured one from the Crystallography Open Database"}, "values": {"band_gap_in_mTASK_in_eV": 3.33, "excess_of_the_least_direct_gap_over_the_band_gap_in_mTASK_in_eV": 0.01}, "notes_on_the_results": {"notes": ["Band gap in mTASK, by VASP, on the structure and in the magnetic order that r²SCAN+U gave: 3.33 eV, indirect, from the zone-boundary point k = (0.5, 0.5, 0.5) to the zone-boundary point k = (0.5, 0.5, 0). The least direct gap is 3.34 eV, at the zone-boundary point k = (0.5, 0.5, 0). Here k is in the reciprocal axes of the conventional cell.", "Band gap in r²SCAN+U itself, by our DFT code in the ground state: 2.91 eV, indirect, from the zone-boundary point k = (0.5, 0.5, 0.5) to Γ.", "Moments within atomic spheres in mTASK: Mn 4.05 to 4.42 μB (r²SCAN+U has 3.96 to 4.30)."]}, "run_times": {"this_calculation": ["VASP, mTASK ground state and band-edge search, including its r²SCAN start (52 atoms, 3×3×3 k-mesh, spin-polarised): 5.1 h on 16 vCPUs (Intel Xeon)."]}}